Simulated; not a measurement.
{"formula": "CaMn3N3", "space_group": "P2_1/m", "property": "magnetic ground state among collinear orders", "method": {"name": "r²SCAN", "program": "dft", "known_error": "On metals of V to Ni other than oxides and halides in our tests, it told rightly whether a magnet has a net moment or is an antiferromagnet in 82 of 96, made strong magnets' net moments 14% too large on average, and gave moments to 13 of 22 that have no magnetic order. Its competing phases and elements may have used any of our builds. Put on one zero, their energies agreed within 0.13 meV per atom in nine of ten, but about one magnetic run in fifty ended in another state."}, "notes": ["The moments are spins alone, and a site's is that within a sphere whose radius is about 0.4 of its atom's shortest bond.", "A label such as Mn1 counts that element's sites, in the structure's order.", "Plain r²SCAN's moments in the antiferromagnetic metals that we tested were about right where the measured ones are large, but 1 to 2 μB too high where those are about 2 μB or less. Plain r²SCAN also gives moments, small or large, to many metals that have no magnetic order.", "r²SCAN's large moments on Mn made several metals' volumes over 5% too large in our tests."], "caution": "Some of these results are doubtful; see the notes after them.", "structure": {"cell": {"a": 7.544, "b": 3.078, "c": 7.935, "beta": 118.48}, "sites": [["Ca", "2e", 0.1029, 0.25, 0.3735], ["Mn", "2e", 0.3195, 0.25, 0.8379], ["Mn", "2e", 0.507, 0.25, 0.3501], ["Mn", "2e", 0.8192, 0.25, 0.9341], ["N", "2e", 0.0867, 0.25, 0.8976], ["N", "2e", 0.6507, 0.25, 0.6527], ["N", "2e", 0.7608, 0.25, 0.3403]], "relaxed_in": "r²SCAN", "starting_structure": "a calculated one from the Alexandria database"}, "values": {"magnetic_order": "antiferromagnetic", "kind_of_order_is_decided_in_this_method": true, "net_moment_μB_per_formula_unit": 0.0, "site_moments_μB": {"Mn1": [3.18, -3.18], "Mn2": [2.92, -2.92], "Mn3": [2.96, -2.96], "N1": [0.09, -0.09], "N2": [0.08, -0.08], "N3": [0.05, -0.05]}, "list_of_orders": [{"order": "the ground state's order (spins opposed in all of the Mn2–Mn3 pairs at 2.84 Å, all of the Mn1–Mn2 pairs at 2.84 Å, all of the Mn2–Mn2 pairs at 2.84 Å, all of the Mn3–Mn3 pairs at 3.03 Å, none at 3.05 Å, none of the Mn2–Mn3 pairs at 4.06 Å and none of the Mn1–Mn3 pairs at 4.32 Å)", "energy_meV_per_magnetic_atom": -364}, {"order": "spins opposed in all of the Mn2–Mn3 pairs at 2.84 Å, all of the Mn1–Mn2 pairs at 2.84 Å, all of the Mn2–Mn2 pairs at 2.84 Å, none of the Mn3–Mn3 pairs at 3.03 Å, none at 3.05 Å, none of the Mn2–Mn3 pairs at 4.06 Å and all of the Mn1–Mn3 pairs at 4.32 Å", "energy_meV_per_magnetic_atom": -355}, {"order": "spins opposed in all of the Mn2–Mn3 pairs at 2.84 Å, all of the Mn1–Mn2 pairs at 2.84 Å, none of the Mn2–Mn2 pairs at 2.84 Å, none of the Mn3–Mn3 pairs at 3.03 Å, none at 3.05 Å, all of the Mn2–Mn3 pairs at 4.06 Å and all of the Mn1–Mn3 pairs at 4.32 Å", "energy_meV_per_magnetic_atom": -323}, {"order": "parallel spins", "energy_meV_per_magnetic_atom": 0}]}, "ground_state": {"method": "r²SCAN", "program": "dft", "energy_above_hull_meV_per_atom": 0}, "notes_on_the_results": {"notes": ["By their coarse meshes of k-points, the list's energies can be several meV off.", "The crystal's relaxation moved far from the starting structure.", "Spins are opposed in all of the Mn1–Mn2 pairs at 2.86 Å and in all of the Mn3–Mn3 pairs at 2.86 Å. The spins form alternating (010) layers, 1.5 Å apart. The pairs that N bridges at over 140° are Mn–N–Mn at 4.08 Å (172°) and 4.19 Å (175°), all parallel.", "This is the lowest state found from 59 collinear starts. The list's distances and energies, per Mn, are from rougher runs with fewer k-points, on one structure close to the final one. With the two compared states relaxed and with the full k-points, this state lies 268 meV per Mn below parallel spins. The list leaves out further states, from −181 up.", "Without a U, r²SCAN may turn an insulating nitride with moments into a metal: in our tests HSE06 opened a gap of over 0.3 eV in 12 of 40 such metals."]}}